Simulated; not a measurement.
{"formula": "Ba4SnS5", "space_group": "I4", "property": "phonon spectrum", "method": {"name": "harmonic phonons by finite displacements in r²SCAN+rVV10", "program": "Our DFT code for the forces and phonopy 4.13 for the interpolation, with our own scripts for the force constants and sums", "known_error": "In our tests of r²SCAN, 11 of 136 crystals with a measured structure had an imaginary mode, and in 7 crystals whose lowest mode was at 20i to 73i cm⁻¹, VASP's lay within 9 cm⁻¹ of it."}, "notes": ["The force constants are from frozen waves at 4 distinct wavevectors, on a superlattice that is at least 12 Å across.", "The LO–TO splitting is from Born charges and ε∞ found by perturbation theory in our DFT code with r²SCAN.", "The optical frequencies at Γ are without the shift of the longitudinal modes.", "The zone's boundary is listed only where a wave doubles the cell.", "The dispersion's lines are in the reciprocal axes of the conventional cell, and run from Γ up to the wave that doubles the primitive cell. A point with * is interpolated, which is least sure for the lowest branches, and can make a real mode imaginary. At ζ = 0 the longitudinal modes have their shift for that direction.", "A negative frequency is an imaginary one.", "Wavevectors q are in the reciprocal axes of the conventional cell. After ≡ comes the shortest equivalent one.", "The values leave out spin–orbit coupling.", "The remaining notes are on the crystal's structure and ground state.", "The gap in r²SCAN+rVV10 is typically 20 to 30% too narrow, by our tests."], "caution": "Some of these results are doubtful; see the notes after them.", "values": {"has_imaginary_modes": true, "most_imaginary_frequency_cm-1": -23, "most_imaginary_at": "q = (1/2, 0, 1/2)", "highest_frequency_cm-1": 285, "optical_frequencies_at_gamma_cm-1": [-5, -5, 69, 73, 74, 74, 84, 84, 100, 100, 107, 108, 117, 117, 152, 168, 172, 173, 173, 180, 190, 192, 192, 210, 210, 210, 243], "highest_longitudinal_frequency_at_gamma_cm-1": 285, "frequencies_at_zone_boundary_cm-1": {"q = (1/2, 0, 1/2)": [-23, -12, 53, 63, 69, 69, 75, 77, 79, 81, 95, 106, 111, 115, 117, 123, 132, 151, 171, 180, 183, 185, 186, 188, 193, 215, 224, 231, 237, 278], "q = (1/2, 1/2, 0)": [-19, 33, 46, 47, 50, 61, 61, 74, 78, 80, 87, 94, 96, 103, 106, 119, 131, 147, 167, 172, 178, 178, 181, 185, 191, 199, 209, 236, 242, 244], "q = (0, 0, 1) ≡ (1, 0, 0)": [10, 10, 47, 47, 52, 57, 62, 64, 64, 66, 85, 85, 97, 111, 111, 126, 126, 151, 169, 169, 174, 183, 187, 189, 189, 192, 222, 224, 224, 244]}, "dispersion_cm-1": {"(ζ, 0, 0)": {"ζ = 0": [-5, 0, 0, 0, 56, 69, 73, 74, 76, 84, 84, 100, 101, 107, 108, 117, 152, 156, 168, 172, 173, 177, 180, 190, 192, 209, 210, 210, 243, 258], "ζ = 1/3*": [-12, 19, 25, 41, 55, 59, 68, 73, 75, 83, 87, 90, 98, 101, 116, 119, 137, 155, 169, 172, 176, 177, 182, 186, 196, 200, 208, 220, 244, 255], "ζ = 1/2*": [-11, 27, 35, 42, 53, 57, 67, 69, 76, 77, 87, 90, 98, 99, 117, 122, 128, 153, 169, 171, 175, 177, 183, 185, 195, 200, 206, 224, 244, 250], "ζ = 1": [10, 10, 47, 47, 52, 57, 62, 64, 64, 66, 85, 85, 97, 111, 111, 126, 126, 151, 169, 169, 174, 183, 187, 189, 189, 192, 222, 224, 224, 244]}, "(ζ, ζ, 0)": {"ζ = 0": [-5, 0, 0, 0, 56, 69, 73, 74, 76, 84, 84, 100, 101, 107, 108, 117, 152, 156, 168, 172, 173, 177, 180, 190, 192, 209, 210, 210, 243, 258], "ζ = 1/4*": [-13, 21, 35, 44, 55, 61, 64, 74, 79, 83, 85, 88, 100, 101, 113, 123, 138, 151, 168, 173, 174, 179, 180, 186, 194, 200, 210, 222, 244, 253], "ζ = 1/2": [-19, 33, 46, 47, 50, 61, 61, 74, 78, 80, 87, 94, 96, 103, 106, 119, 131, 147, 167, 172, 178, 178, 181, 185, 191, 199, 209, 236, 242, 244]}, "(0, 0, ζ)": {"ζ = 0": [-5, -5, 0, 0, 0, 73, 73, 74, 74, 84, 86, 100, 100, 107, 110, 117, 117, 152, 170, 173, 173, 180, 190, 192, 192, 210, 210, 210, 212, 285], "ζ = 5/12*": [-23, -17, 34, 37, 72, 75, 78, 80, 81, 81, 88, 109, 114, 119, 121, 122, 125, 152, 171, 180, 181, 185, 188, 190, 193, 221, 224, 225, 227, 281], "ζ = 1/2*": [-22, -17, 40, 43, 71, 73, 77, 78, 80, 80, 95, 109, 112, 121, 122, 123, 127, 151, 172, 180, 181, 184, 188, 190, 193, 223, 224, 227, 230, 279], "ζ = 1": [10, 10, 47, 47, 52, 57, 62, 64, 64, 66, 85, 85, 97, 111, 111, 126, 126, 151, 169, 169, 174, 183, 187, 189, 189, 192, 222, 224, 224, 244]}}, "density_of_states": {"bin_width_cm-1": 20, "percent_of_modes": [1, 2, 7, 16, 10, 10, 7, 3, 9, 15, 5, 7, 2, 2, 0], "percent_imaginary": 4.3}, "mean_frequency_cm-1": null, "zero_point_energy_meV_per_atom": null, "vibrational_entropy_J_per_K_mol_atoms": null, "isochoric_heat_capacity_J_per_K_mol_atoms": null}, "structure": {"cell": {"a": 9.921, "c": 6.36}, "sites": [["Ba", "8c", 0.1002, 0.2979, 0], ["Sn", "2a", 0, 0, 0.4881], ["S", "2a", 0, 0, 0.0888], ["S", "8c", 0.0968, 0.2942, 0.499]], "relaxed_in": "r²SCAN+rVV10", "starting_structure": "a calculated one from the Alexandria database"}, "ground_state": {"method": "r²SCAN+rVV10", "program": "our DFT code", "energy_above_hull_meV_per_atom": 41, "magnetic_order": "none"}, "notes_on_the_results": {"notes": ["There are imaginary modes at 3 of the 4 wavevectors that were calculated. The lowest calculated mode is 23i cm⁻¹ at q = (1/2, 0, 1/2). It has 68% of its kinetic energy on Sn, 18% on S and 15% on Ba, and moves the atoms mostly perpendicular to c. Sn moves furthest. So the crystal would probably distort at 0 K, unless zero-point motion prevents it. Heat can make such a structure stable, which harmonic phonons can't show.", "The sums over the modes don't count as values, since they need every mode to be real. With every imaginary mode, which is 4.3% of all, taken as a real one of the same size, the sums over the zone give a mean frequency of 130 cm⁻¹, a zero-point energy of 24.2 meV per atom, and at 298 K an entropy of 41.8 and a heat capacity of 23.9 J/(K·mol of atoms). The lowest gap in the spectrum runs from 157 to 167 cm⁻¹."]}, "run_times": {"this_property": ["Our DFT code, r²SCAN+rVV10 single point, 72 runs: from 7 s (10 atoms, 128 k-points) to 31 s (20 atoms, 64 k-points) on 16 vCPUs (AMD EPYC), summing to 24 min.", "Our DFT code, r²SCAN DFPT permittivity and Born charges with their ground state (10 atoms, 45 k-points, 6×6×6 k-mesh for the density and further k-points of its own for the field's response): 43 s on 16 vCPUs (AMD EPYC).", "phonopy, phonon spectrum and thermal properties from given force constants (10 atoms): 4 s on 4 vCPUs (Intel Xeon).", "phonopy, phonon density of states from given force constants (10 atoms): 2 s on 4 vCPUs (Intel Xeon).", "phonopy, phonon dispersion from given force constants (10 atoms): 2 s on 4 vCPUs (Intel Xeon).", "Together these used 6.5 vCPU-hours."]}}